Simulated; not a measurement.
{"material": "amorphous Ge₂₀Si₂₀Te₆₀", "family": "selector and phase-change alloys", "design": {"base": "Te", "second": "Ge", "second_percent": 20, "third": "Si", "third_percent": 20, "fourth": null, "fourth_percent": 0}, "nominal_atomic_percent": {"Ge": 20.0, "Si": 20.0, "Te": 60.0}, "method": "One cell of this glass, which learned potentials quenched from the melt and DFT then relaxed. One cell's values scatter about the glass's. The melts were cooled under a load, which was chosen to bring six trial glasses near their measured densities. So fast a quench leaves more disorder than a real glass has, and the composition may really crystallise or unmix. VASP then calculated the cells in r²SCAN+rVV10 at one k-point, without spin. A cell counts as relaxed if no force is over 0.15 eV/Å. A learned potential proposes how the ions follow a strain or a field, and directions in which it slides are pinned. That can leave one cell's modulus a fifth too high. The moduli are Voigt's averages, an upper bound. Neighbours are counted within 0.4 Å of the sum of their covalent radii but not across four-membered rings, and their means are over the atoms. The mean bond length averages each kind of bond's median. The formation energy is from the elements' crystals and molecules, whose runs had their own cutoff and k-meshes, with no correction. The electrons' responses are plain r²SCAN's. The spectrum is of independent electrons on a finer mesh, with the empty bands raised by HSE06's shift. Tauc's line is fitted where α is 100,000 to 400,000 per cm. The index is at 1550 nm, from that spectrum alone. The index leaves out the defects' absorption, below the Tauc gap or under 0.25 eV in r²SCAN. A nearly gapless cell's index can be a fifth from the others'.", "check_against_measurements": {"summary": "Against measurements on chalcogenide films and glasses, this method's mean error, and its root-mean-square error in a change, were: density 3% low and 4% (32 cases, and 1 with no value); Young's modulus 14% low and 20% (32 cases); index 7% high and 11% (18 cases); dielectric constant κ 4% high and 24% (8 cases, and 2 with no value); Tauc gap 22% low and 29% (27 cases). Over amorphous materials of all sorts, they were 1% high and 2% for 50 bond lengths, and 1% high and 13% for 53 coordination numbers. Between like materials the Tauc gap did no better than predicting no change. There were too few cases to judge dielectric constant κ. No formation energy or thermal conductivity was compared.", "properties": {"density": {"bar": "met", "least_change_taken_as_resolved": "10%"}, "Young's modulus": {"bar": "missed, with an error in a change of 20%, against a bar of 13% and 44% for predicting no change", "least_change_taken_as_resolved": "22%"}, "refractive index": {"bar": "missed, with an error in a change of 11%, against a bar of 3.5% and 22% for predicting no change", "least_change_taken_as_resolved": "13%"}, "mean bond length": {"bar": "missed, with an error in a change of 2.7% among films, against a bar of 2% and 22% for predicting no change", "least_change_taken_as_resolved": "4%"}, "mean coordination number": {"bar": "missed, with an error in a change of 13% (15% among films), against a bar of 10% and 69% for predicting no change", "least_change_taken_as_resolved": "17%"}}, "failed": {"Tauc gap, between like materials": "an error in a change of 29%, against a bar of 9% and 24% for predicting no change"}}, "doubts": ["Its gap in r²SCAN is under 0.25 eV on the spectrum's finer mesh, and defect levels often inflate such a cell's ε∞, which here is 10.9."], "atoms_in_the_cell": {"Ge": 20, "Si": 20, "Te": 60}, "density_g_per_cm3": 4.628, "youngs_modulus_gpa": 18.952, "mean_coordination": 2.78, "mean_bond_length_angstrom": 2.577, "formation_energy_ev_per_atom": 0.034, "static_dielectric_constant": 15.196, "refractive_index": 3.654, "tauc_gap_ev": 0.543, "bulk_modulus_gpa": 14.22, "shear_modulus_gpa": 7.415, "electronic_dielectric_constant": 10.884, "hse06_gap_between_levels_at_gamma_ev": 0.604, "failures": [], "structure_from_the_learned_potential": {"cubic_cell_side_angstrom": 14.984, "positions_angstrom": {"Ge": [[1.186, 10.63, 4.311], [4.126, 13.7, 4.653], [5.817, 8.861, 13.849], [6.391, 1.53, 6.789], [0.5, 14.754, 4.629], [9.89, 10.403, 9.848], [8.141, 3.905, 4.686], [9.182, 8.327, 0.827], [14.122, 3.356, 13.59], [5.852, 12.55, 6.014], [2.652, 3.202, 6.087], [12.741, 11.095, 1.57], [8.801, 10.774, 0.325], [12.479, 12.136, 3.805], [10.651, 4.31, 10.599], [8.427, 3.7, 9.636], [11.944, 10.519, 13.474], [4.852, 0.7, 8.626], [10.426, 0.82, 8.602], [2.466, 11.943, 9.045]], "Si": [[11.994, 12.585, 8.604], [9.983, 3.239, 3.149], [10.968, 1.833, 14.959], [8.584, 11.069, 3.737], [8.059, 1.641, 12.843], [2.883, 7.43, 12.257], [2.035, 3.901, 12.211], [3.099, 11.009, 12.411], [9.935, 9.855, 12.2], [2.025, 7.566, 5.979], [14.245, 5.12, 5.761], [3.229, 1.182, 1.749], [4.479, 1.498, 13.984], [8.553, 7.206, 10.128], [1.76, 7.031, 3.702], [5.236, 5.67, 5.036], [10.439, 4.077, 14.59], [14.085, 12.625, 9.733], [0.818, 10.345, 12.313], [14.095, 11.646, 13.192]], "Te": [[7.639, 9.331, 9.179], [13.836, 13.793, 11.966], [2.807, 9.941, 6.209], [10.706, 6.479, 9.023], [11.709, 5.076, 5.853], [8.059, 4.057, 13.667], [3.278, 2.865, 8.727], [12.228, 5.163, 13.135], [13.423, 1.541, 0.368], [4.603, 3.136, 0.912], [2.059, 5.794, 10.545], [7.587, 14.475, 5.608], [10.092, 9.145, 3.238], [2.467, 0.099, 14.567], [7.652, 6.457, 4.949], [10.529, 5.311, 1.8], [9.21, 7.464, 12.631], [4.433, 6.49, 13.934], [11.629, 10.131, 7.943], [0.018, 2.95, 6.752], [0.754, 8.146, 13.484], [5.538, 3.091, 4.638], [6.492, 14.962, 13.917], [1.296, 9.059, 2.265], [8.01, 11.36, 12.882], [12.204, 2.64, 9.282], [12.604, 8.772, 0.312], [6.796, 10.251, 5.3], [7.351, 1.427, 10.421], [14.802, 5.5, 3.317], [9.908, 13.02, 9.971], [4.046, 6.313, 2.911], [10.368, 0.656, 12.836], [1.377, 1.938, 3.207], [4.358, 2.89, 11.907], [3.888, 6.256, 7.096], [2.068, 12.863, 3.223], [6.628, 8.389, 1.39], [14.904, 10.208, 9.943], [13.216, 14.533, 3.144], [10.982, 12.406, 0.095], [3.213, 0.423, 6.427], [3.237, 13.235, 11.341], [1.288, 4.506, 14.55], [7.433, 12.314, 1.861], [13.917, 10.914, 5.556], [14.834, 7.163, 7.161], [5.206, 12.532, 8.498], [0.693, 13.889, 8.266], [3.995, 9.22, 10.838], [11.921, 2.573, 4.604], [5.251, 14.979, 2.724], [6.651, 5.57, 9.861], [14.875, 12.231, 0.515], [12.246, 14.547, 7.046], [8.813, 2.782, 7.047], [10.174, 12.66, 4.901], [4.101, 10.841, 14.667], [9.383, 1.17, 1.829], [0.191, 2.4, 11.405]]}}, "structure_relaxed_by_dft": {"cubic_cell_side_angstrom": 15.14, "positions_angstrom": {"Ge": [[1.213, 10.731, 4.287], [4.132, 13.806, 4.701], [5.913, 8.791, 13.895], [6.443, 1.386, 6.777], [0.497, 14.6, 4.534], [10.101, 10.544, 9.968], [8.127, 3.798, 4.691], [9.326, 8.371, 0.854], [14.195, 3.52, 13.841], [5.712, 12.482, 6.078], [2.761, 3.279, 6.089], [12.963, 11.158, 1.562], [8.983, 10.844, 0.309], [12.573, 12.204, 3.805], [10.768, 4.387, 10.703], [8.508, 3.808, 9.683], [12.086, 10.597, 13.642], [4.871, 0.64, 8.601], [10.728, 0.905, 8.749], [2.421, 12.879, 9.391]], "Si": [[12.153, 12.737, 8.689], [10.101, 3.235, 3.253], [11.066, 1.907, 0.02], [8.615, 11.181, 3.757], [8.153, 1.734, 12.97], [2.782, 7.444, 12.249], [1.988, 3.93, 12.338], [3.14, 11.048, 12.598], [10.084, 9.979, 12.313], [1.938, 7.623, 5.973], [14.393, 5.178, 5.907], [3.378, 1.163, 1.895], [4.513, 1.573, 14.197], [8.658, 7.335, 10.256], [1.704, 7.064, 3.71], [5.183, 5.651, 5.009], [10.477, 4.134, 14.814], [14.207, 12.966, 9.832], [0.848, 10.532, 12.35], [14.22, 11.733, 13.268]], "Te": [[7.846, 9.48, 9.241], [14.006, 13.954, 12.141], [2.808, 9.969, 6.189], [10.744, 6.56, 9.087], [11.866, 5.027, 5.988], [8.123, 4.134, 13.853], [3.994, 3.125, 8.541], [12.244, 5.305, 13.416], [13.525, 1.699, 0.464], [4.615, 3.183, 0.998], [2.062, 5.719, 10.555], [7.68, 14.192, 6.209], [10.101, 9.215, 3.321], [2.591, 0.087, 14.879], [7.628, 6.334, 4.979], [10.664, 5.309, 1.906], [9.337, 7.605, 12.756], [4.24, 6.581, 14.057], [11.945, 10.25, 8.147], [0.222, 3.176, 7.089], [0.534, 8.234, 13.217], [5.45, 3.07, 4.683], [6.571, 0.085, 14.069], [1.093, 9.075, 2.282], [8.171, 11.48, 13.013], [12.416, 2.804, 9.285], [12.699, 8.843, 0.354], [6.793, 10.283, 5.271], [7.419, 1.534, 10.559], [15.026, 5.344, 3.457], [10.068, 13.165, 10.054], [4.082, 6.603, 2.946], [10.462, 0.725, 13.029], [1.448, 1.771, 3.343], [4.252, 2.816, 12.045], [3.743, 6.183, 7.061], [2.224, 12.864, 3.105], [6.725, 8.29, 1.284], [0.597, 10.84, 9.782], [13.359, 14.58, 3.087], [11.165, 12.509, 0.135], [3.159, 0.367, 6.438], [3.475, 13.397, 11.725], [1.231, 4.797, 14.603], [7.478, 12.326, 1.814], [14.207, 11.312, 5.627], [14.869, 7.353, 7.13], [4.86, 12.214, 8.55], [0.518, 14.409, 8.332], [3.918, 9.273, 10.897], [12.045, 2.552, 4.702], [5.402, 15.082, 2.859], [6.738, 5.72, 10.026], [15.093, 12.307, 0.42], [12.46, 14.718, 7.126], [8.784, 2.73, 7.109], [10.227, 12.846, 4.831], [4.221, 10.821, 14.794], [9.5, 1.2, 1.884], [0.079, 2.42, 11.698]]}}, "run_times": ["melt and quench on a learned NEP in LAMMPS, and an anneal on PET-MAD-S 1.6, 6 runs (100 atoms): 660 to 720 s each on 4 vCPUs (Intel Xeon).", "r²SCAN+rVV10 relaxation in VASP, 6 runs (100 atoms): 423 to 1,564 s each on 16 vCPUs (AMD EPYC, Intel Xeon).", "r²SCAN response to a field in VASP, with no result: 110 s on 16 vCPUs (Intel Xeon).", "r²SCAN+rVV10 elastic constants in VASP, 6 runs (100 atoms): 769 to 1,277 s each on 16 vCPUs (AMD EPYC, Intel Xeon).", "HSE06 levels in VASP, 4 runs (100 atoms): 192 to 227 s each on 16 vCPUs (AMD EPYC, Intel Xeon).", "r²SCAN optical spectrum in VASP, 4 runs (100 atoms): 633 to 766 s each on 16 vCPUs (AMD EPYC, Intel Xeon).", "r²SCAN response to a field in VASP, 3 runs (100 atoms): 1,557 to 3,286 s each on 16 vCPUs (AMD EPYC, Intel Xeon).", "r²SCAN+rVV10 force constants in VASP, 3 runs (100 atoms): 621 to 805 s each on 16 vCPUs (AMD EPYC, Intel Xeon)."]}